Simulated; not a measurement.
{"formula": "C7H16N2O4", "space_group": "P2_1", "property": "spin–orbit splittings at the band edges", "method": {"name": "r²SCAN with spin–orbit coupling", "program": "dft", "known_error": "In our tests on 11 semiconductors with no atom heavier than tellurium, r²SCAN's split-off energies were typically 5% under the measured ones (in Carrier and Wei, arXiv:cond-mat/0403409), while its gaps are usually too narrow, and its spin splittings have had only one test against measurement (Sakano et al., arXiv:1205.3005)."}, "notes": ["The bands, and so the gap, were made self-consistent with spin–orbit coupling, with no atom moved.", "Coordinates of k are in the reciprocal axes of the conventional cell.", "The remaining notes are on the crystal's structure and ground state.", "In a crystal of molecules, the gap in r²SCAN+rVV10 was typically 35 to 45% narrower than by G₀W₀ in our tests."], "values": {"r²SCAN_gap_without_the_coupling_eV": 5.02, "r²SCAN_gap_with_the_coupling_eV": 5.01, "valence_top_at": "near k = (0.29, 0, 0.42)", "conduction_bottom_at": "zone-boundary point k = (0.5, 0, 0)", "valence_spin_splitting_meV": 6, "conduction_spin_splitting_meV": 0, "conduction_spin_splitting_coefficient_α_eV_Å": "under 0.05"}, "structure": {"cell": {"a": 5.367, "b": 7.443, "c": 11.79, "beta": 92.54}, "sites": [["C", "2a", 0.1036, 0, 0.1891], ["C", "2a", 0.1365, 0.7505, 0.725], ["C", "2a", 0.1157, 0.1595, 0.2702], ["C", "2a", 0.3596, 0.2213, 0.9333], ["C", "2a", 0.3397, 0.6709, 0.4319], ["C", "2a", 0.3627, 0.9284, 0.167], ["C", "2a", 0.3678, 0.7708, 0.084], ["H", "2a", -0.0156, 0.9894, 0.657], ["H", "2a", -0.0119, 0.8943, 0.2245], ["H", "2a", 0.0144, 0.0414, 0.1081], ["H", "2a", 0.0434, 0.625, 0.128], ["H", "2a", 0.1111, 0.8547, 0.5608], ["H", "2a", 0.198, 0.8025, 0.8081], ["H", "2a", 0.1786, 0.1152, 0.3555], ["H", "2a", 0.2772, 0.6566, 0.6966], ["H", "2a", 0.2524, 0.2568, 0.2414], ["H", "2a", 0.2965, 0.9764, 0.6502], ["H", "2a", 0.273, 0.808, 0.0036], ["H", "2a", 0.2747, 0.4972, 0.0822], ["H", "2a", 0.3045, 0.5885, 0.2123], ["H", "2a", 0.4588, 0.8869, 0.2469], ["H", "2a", 0.4735, 0.0367, 0.1317], ["H", "2a", 0.5081, 0.2163, 0.5075], ["O", "2a", 0.1288, 0.7402, 0.439], ["O", "2a", 0.245, 0.306, 0.0066], ["O", "2a", 0.267, 0.1025, 0.868], ["O", "2a", 0.3951, 0.5521, 0.3609], ["N", "2a", 0.1304, 0.904, 0.6443], ["N", "2a", 0.2391, 0.6121, 0.1299]], "relaxed_in": "r²SCAN+rVV10", "starting_structure": "a measured one from the Crystallography Open Database"}, "ground_state": {"method": "r²SCAN+rVV10", "program": "dft", "energy_above_hull_meV_per_atom": 88, "magnetic_order": "none"}, "notes_on_the_results": {"notes": ["Without the coupling, neither edge is a threefold level that lies clear of the other bands, so no split-off energy is given.", "Spins at the valence edge: the band's two branches lie 6.2 meV apart. The edge is a valley away from the k-points at which time reversal makes them meet, so it has no linear coefficient.", "Spins at the conduction edge: the band's two branches lie within 1 meV of each other. Near the zone-boundary point k = (0.5, 0, 0) they have no splitting that is linear in k, or one with a coefficient under 0.05 eV Å."]}, "run_times": {"this_property": ["r²SCAN single point, 2 runs (58 atoms): 9 s (24 k-points) and 26 s (105 k-points) on 16 vCPUs (Intel Xeon).", "r²SCAN single point with band energies, 3 runs (58 atoms, 24 k-points): from 12 s (bands at 10 k-points) to 32 s (bands at 77 k-points) on 16 vCPUs (Intel Xeon), summing to 59 s.", "r²SCAN+SOC single point with band energies (58 atoms, 24 k-points, with a search for the band edges over many further k-points): 3.4 min on 16 vCPUs (Intel Xeon).", "Together these used 79 vCPU-minutes."]}}